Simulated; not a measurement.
{"step": "AlH2* → AlH* + H*", "face": "θ-CuAl₂(001)", "about": "Part of a network of reactions for the thermal atomic layer deposition of CuAl2 on itself. The slab was cut from the crystal at rev-vdW-DF2's lattice (a = 6.044, c = 4.870 Å), and is 7.1 Å thick, with its lowest 55% of atoms held and Al outermost. In rev-vdW-DF2 it had the lowest surface energy of 29 endings of 9 low-index faces that aren't polar, each in its smallest cell, at chemical potentials midway between those of the film's equilibria with its two neighbouring solids. In rev-vdW-DF2's tests of this slab with Cl, CO and an adatom, a finer k-mesh than the energies' moved an energy of adsorption by up to 0.07 eV (5.8%), a wider cell (where the site was the same) by 0.02 eV (1.8%), and more held layers by 0.10 eV (8.0%), where the percentages are of those energies' mean size. The film is taken to be this form of the crystal, though it may grow in another, or be amorphous.", "method": "Plane-wave PAW DFT in our DFT code. rev-vdW-DF2 made the structures and vibrations, from starts that learned potentials proposed, and r²SCAN+rVV10, optB88-vdW and RPBE are single points on those structures. optB88-vdW is close kin to rev-vdW-DF2, so their agreement shows little, and RPBE has no dispersion, so it binds large fragments too weakly. A star marks what is adsorbed. Each fragment is alone in its cell on a clean face, where a film that grows is crowded and rough. Energies are electronic, with no zero-point energy unless they say so. The slab is Al64Cu24, with its lowest 48 atoms held, in a cell of 1.46 nm² by 25 Å, with a dipole correction. Its k-mesh is 3×3 for structures and 3×3 for energies, which are extrapolated from a Gaussian smearing of 0.2 eV. Each energy had a search for lower electronic states. rev-vdW-DF2's also tested for a magnet, and the other methods have spin only where it found one. Wavenumbers are with the slab held still, so by the reduced mass the stretch of a bond to one of its atoms is too low, by up to about half where that atom is much the lighter. Reactants and products are each at their lowest found, and apart, from runs that aren't among those timed here. Atoms count as bonded within 1.22 times the sum of their covalent radii plus 0.1 Å, and hollows of different stacking aren't told apart.", "search": "The learned potential PET-MAD began 18 scans and 40 guesses with the bonds half made, and refined the lowest, which it also tried at 24 other places. Another learned potential climbed from 32 copies of the lowest tops. DFT tried 3 of the lowest paths, and a lower one may exist. Moves between sites and conformers are taken to be faster than the step. One calculator jumped between all these structures, which is the likely cause of any warning on its trajectory's energy.", "known_errors": ["Against 15 barriers of small molecules on Ru, Rh, Ir and NiAl, derived from measurements (three are those of functionals that match molecular beams, one of them RPBE), the mean absolute error was 0.41 eV (46% of the mean size) in rev-vdW-DF2, 0.50 (55%) in r²SCAN+rVV10, 0.35 (39%) in optB88-vdW and 0.16 (18%) in RPBE. On average rev-vdW-DF2 put the 7 from the gas 0.56 eV (77%) too low, the 5 splittings on the surface 0.29 eV (31%) too low and the 3 recombinations 0.28 eV (22%) too high. In rev-vdW-DF2, 29 differences between them of over 0.2 eV (0.87 on average) were 58% off, and 86% had the right sign. So rev-vdW-DF2 missed our pass mark (0.2 eV and 25%, with differences under 50% off and 85% right in sign). RPBE met it. Trends between faces are barely tested. No measured case had a halogen, a precursor or a large ligand, or was on Mo or a silicide.", "In all 26 whole reactions that were checked against tabulated enthalpies (of metal halides, carbonyls and RuO₄), all four methods put the way from the gaseous precursor to the film too far uphill, by a mean 1.6 to 1.9 eV a molecule (47% to 57% of the mean size). Their spread doesn't show this error, and how it's shared among the steps is unknown.", "A random 162 steps were searched again on PET-MAD alone, about three times as hard and from another seed. In rev-vdW-DF2 its top was over 0.1 eV lower (about 14% of a typical barrier) in 24, and that much higher in 11. Only 10 of the lower ones were converged saddles that lead to the products, and those were at most 0.5 eV lower.", "As a test of the program alone, VASP made r²SCAN+rVV10 single points on the same structures for 1099 steps of smaller fragments without spin. Its barriers differed from our DFT code's by a mean 0.004 eV (0.6% of their mean size), and by at most 0.03."], "outcome": "The top is a saddle that was converged on DFT's forces, with a negative curvature along its mode. DFT relaxations from its two sides gave the structures before and after it. Those could stop at 0.05 eV/Å, so either may be a shelf and no true minimum. The saddle's mode hardly changes the reacting Al–H distance, so it's mainly another motion, such as a turn, a slide or an approach to the slab.", "top_above_the_reactants_eV": {"rev-vdW-DF2": 0.48, "r²SCAN+rVV10": 0.52, "optB88-vdW": 0.5, "RPBE": 0.47, "range": "0.05 eV, 10% of their mean size (0.04 eV without RPBE)"}, "reaction_energy_eV": {"rev-vdW-DF2": 0.18, "r²SCAN+rVV10": 0.28, "optB88-vdW": 0.14, "RPBE": 0.12, "range": "0.16 eV, 89% of their mean size (0.14 eV without RPBE)", "signs": "agree"}, "rates": {"about": "By transition-state theory, at kT/h over the highest in free energy of the top and the two sides, with no tunnelling, diffusion or count of equivalent paths. Where two fragments meet, a constant is per site, and is to be multiplied by both coverages. The adsorbate's atoms vibrate harmonically on a rigid slab, with imaginary modes and those under 50 cm⁻¹ raised to that, which understates the entropy of what is loosely bound.", "°C": [200, 300, 400], "forward": {"rev-vdW-DF2_zero_point_change_to_the_top_eV": -0.07, "rev-vdW-DF2_prefactor_over_the_top_at_300_°C_per_s": "1.2e+13", "log10_rate_constant_per_s": {"rev-vdW-DF2": [8.8, 9.6, 10.1], "r²SCAN+rVV10": [8.3, 9.2, 9.8], "optB88-vdW": [8.4, 9.3, 9.9], "RPBE": [8.8, 9.6, 10.2], "range": [0.5, 0.4, 0.4], "range_without_RPBE": [0.5, 0.4, 0.3]}}, "backward": {"rev-vdW-DF2_zero_point_change_to_the_top_eV": -0.05, "rev-vdW-DF2_prefactor_over_the_top_at_300_°C_per_s": "6.0e+12", "log10_rate_constant_per_s": {"rev-vdW-DF2": [10.1, 10.6, 10.9], "r²SCAN+rVV10": [10.7, 11.1, 11.4], "optB88-vdW": [9.4, 10.0, 10.5], "RPBE": [9.6, 10.2, 10.6], "range": [1.3, 1.1, 0.9], "range_without_RPBE": [1.3, 1.1, 0.9]}}}, "in_rev-vdW-DF2": {"apart": {"AlH2*": "Al to 4 Al and 1 Cu; H to 1 Al (×2)", "AlH*": "Al to 4 Al and 1 Cu; H to 1 Al", "H*": "H to 1 Al"}, "along_the_path": {"before": {"eV_against_the_top_on_the_structures_mesh": -0.49, "parting_Al1–H3_Å": 1.79, "bonded": "Al to 4 Al and 1 Cu; H to 1 Al (×2)"}, "top": {"eV_against_the_top_on_the_structures_mesh": 0.0, "parting_Al1–H3_Å": 2.9, "bonded": "Al to 4 Al and 1 Cu; H to 1 Al; H to 2 Al"}, "after": {"eV_against_the_top_on_the_structures_mesh": -0.29, "parting_Al1–H3_Å": 3.32, "bonded": "Al to 4 Al and 1 Cu; H to 1 Al; H to 2 Al"}}, "at_the_top": {"bonds_to_the_slab_Å": {"Al1–Cu(s)": [2.6], "Al1–Al(s)": [2.68, 2.75, 2.77, 2.77], "H2–Al(s)": [1.74], "H3–Al(s)": [1.78, 1.96]}, "own_bonds_Å": {"Al1–H2": 1.81}, "bader_charge_e": -1.07, "bader_charges_e": {"Al1": 0.56, "H2": -0.82, "H3": -0.82}, "work_function_eV": {"clean": 4.06, "with_it": 4.18}, "d_band_centre_of_the_bonded_atoms_when_clean_eV": -3.8, "largest_move_of_a_slab_atom_Å": 0.41, "wavenumbers_cm-1": "155i 170 192 200 548 610 1018 1121 1208", "structure_Å": "Al1 0.00 0.00 1.61; H2 -0.95 -1.53 1.76; H3 1.01 -2.67 1.12; Cu(s) 0.09 -0.12 -0.99; Al(s) 1.06 2.05 0.07; Al(s) 2.08 -1.24 0.31; Al(s) -2.01 1.00 0.16; Al(s) -1.00 -2.12 0.13; Al(s) 1.04 -3.99 -0.07"}}, "run_times": ["a search for a fragment's poses with the learned potential PET-MAD (91 atoms): 137 s on 16 vCPUs (AMD EPYC).", "a search for a step's saddles with the learned potential PET-MAD (91 atoms): 1,128 s on 16 vCPUs (AMD EPYC).", "rev-vdW-DF2 search for a saddle and its ends in our DFT code, with the learned potential PET-MAD choosing the steps (91 atoms): 1,202 s on 16 vCPUs (AMD EPYC).", "rev-vdW-DF2 relaxation of a slab in our DFT code (88 atoms): 45 s on 16 vCPUs (AMD EPYC).", "rev-vdW-DF2 single point on a slab in our DFT code, with a search for lower electronic states, 3 runs (88 to 91 atoms): 29 to 243 s each on 16 vCPUs (AMD EPYC).", "r²SCAN+rVV10 single point on a slab in our DFT code, with a search for lower electronic states, 2 runs (88 to 91 atoms): 112 to 140 s each on 16 vCPUs (AMD EPYC).", "optB88-vdW single point on a slab in our DFT code, with a search for lower electronic states, 2 runs (88 to 91 atoms): 32 to 45 s each on 16 vCPUs (AMD EPYC).", "RPBE single point on a slab in our DFT code, with a search for lower electronic states, 2 runs (88 to 91 atoms): 34 s each on 16 vCPUs (AMD EPYC).", "searches for saddles and their ends with a learned potential, and not DFT (91 atoms): 17 s on one shared H100.", "rev-vdW-DF2 force constants of an adsorbate by finite differences in our DFT code (91 atoms): 473 s on 16 vCPUs (AMD EPYC)."]}